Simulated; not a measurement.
{"formula": "ZnS", "space_group": "P6_3mc", "property": "infrared spectrum", "method": {"name": "r²SCAN, from the harmonic vibrations at Γ and the Born charges", "program": "dft", "known_error": "In our tests of r²SCAN on 200 measured infrared and Raman lines of 41 crystals, half of the frequencies were within 1.6% and nine in ten within 7%, soft ones worst, but no intensity was compared with a measurement."}, "notes": ["By symmetry, the optical modes are 4E2, seen in Raman spectra alone; 3A1 + 3E1, seen in both Raman and infrared spectra; and 4B1, seen in neither.", "The lines are at their harmonic, transverse frequencies. Stability away from Γ wasn't calculated. Only some are described one by one, mostly the strongest. Intensities are areas, averaged over directions and for a mole of the formula as it's written. A relative one has the largest as 100, and is null where symmetry forbids the line. Brackets give the direction of the field that is absorbed. Only the main shares of the kinetic energy are given. A line with no motion named may still stretch bonds.", "The remaining notes are on the crystal's structure and ground state.", "The gap in r²SCAN is typically 20 to 30% too narrow, by our tests."], "values": {"infrared_active_lines": 6, "strongest_line_cm-1": 274, "its_intensity_km_per_mol": 347, "total_intensity_km_per_mol": 532, "highest_polar_longitudinal_frequency_cm-1": 343, "lines": [{"frequency_cm-1": 57, "symmetry": "E2", "relative_intensity": null, "raman_active": true, "kinetic_energy": "Zn 72%, S 28%"}, {"frequency_cm-1": 272, "symmetry": "A1 (∥ c)", "relative_intensity": 53, "raman_active": true, "kinetic_energy": "S 67%, Zn 33%", "motion": "stretches Zn–S"}, {"frequency_cm-1": 274, "symmetry": "E1 (⊥ c)", "relative_intensity": 100, "raman_active": true, "kinetic_energy": "S 67%, Zn 33%", "motion": "stretches Zn–S"}, {"frequency_cm-1": 340, "symmetry": "B1", "relative_intensity": null, "raman_active": false, "kinetic_energy": "S 80%, Zn 20%", "motion": "stretches Zn–S"}], "all_absorbing_lines_cm-1": [72, 196, 272, 274, 285, 339], "their_relative_intensities": [0, 0, 53, 100, 1, 0]}, "measured": ["Measured on ZnS (phase not stated): zone-centre LO phonon 43.6 meV.", "Measured on ZnS (zincblende, F-43m): zone-centre LO phonon 43.2 meV (single crystal, 300 K, inelastic neutron scattering).", "Measured on ZnS (zincblende, F-43m): zone-centre LO phonon 351 cm⁻¹ (Raman)."], "structure": {"cell": {"a": 3.809, "c": 12.466}, "sites": [["Zn", "2a", 0, 0, 0], ["Zn", "2b", "1/3", "2/3", 0.25], ["S", "2a", 0, 0, 0.1871], ["S", "2b", "1/3", "2/3", 0.4375]], "relaxed_in": "r²SCAN", "starting_structure": "a measured one from the Crystallography Open Database"}, "ground_state": {"method": "r²SCAN", "program": "dft", "energy_above_hull_meV_per_atom": 0, "magnetic_order": "none"}, "notes_on_the_results": {"notes": ["The Born charges, as means over directions and each element's atoms, are 1.98 for Zn and −1.98 for S."]}, "run_times": {"this_property": ["r²SCAN DFPT Γ-point phonons, permittivity and Born charges with their ground state (8 atoms, 147 k-points, 256-point k-mesh for the field's response in a reduced basis): 50 s on 16 vCPUs (AMD EPYC)."]}}